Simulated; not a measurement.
{"formula": "NaGaBr4", "space_group": "Pnma", "property": "large polarons", "method": {"name": "r²SCAN+rVV10, by Fröhlich's model and Feynman's solution of it, from the band masses, the Born charges and the vibrations at Γ, with the response to a field in r²SCAN", "program": "dft", "known_error": "In our tests on six simple semiconductors and halides, the electrons' coupling lay within 20% of the value that follows from measurements in five (listed by Devreese, arXiv:cond-mat/0004497) and was half of it in CuCl (whose measured phonon we took from memory), and holes, edges of d or f bands and compounds of Pb, Bi or Po weren't tested."}, "notes": ["Spin–orbit coupling is left out. Where an edge is made of the levels of Br, other than s levels, it can change that carrier's mass severalfold, and the other values change with the mass.", "Masses are in electron masses, at the polar phonons' energy from each band edge, and α is the Fröhlich coupling. The model leaves out short-range forces, which can trap a carrier whatever its α.", "The remaining notes are on the crystal's structure and ground state.", "The gap of a halide in r²SCAN+rVV10 is typically 25 to 35% too narrow, by our tests."], "caution": "Some of these results are doubtful; see the notes after them.", "values": {"electron_frohlich_coupling": null, "electron_polaron_binding_meV": null, "electron_polaron_mass_m_e": null, "hole_frohlich_coupling": null, "hole_polaron_binding_meV": null, "hole_polaron_mass_m_e": null, "mean_longitudinal_polar_phonon_meV": null}, "structure": {"cell": {"a": 13.708, "b": 7.376, "c": 7.336}, "sites": [["Na", "4c", 0.153, 0.25, 0.0503], ["Ga", "4c", 0.3992, 0.25, 0.2972], ["Br", "4c", 0.037, 0.25, 0.3854], ["Br", "4c", 0.4476, 0.25, 0.6034], ["Br", "8d", 0.2008, 0.4987, 0.7346]], "relaxed_in": "r²SCAN+rVV10", "starting_structure": "a calculated one from the Materials Project"}, "ground_state": {"method": "r²SCAN+rVV10", "program": "dft", "energy_above_hull_meV_per_atom": 0, "magnetic_order": "none"}, "notes_on_the_results": {"notes": ["A polar vibration is so soft that the coupling depends on small errors in the forces. The lowest polar one lies at 24 cm⁻¹, and its kinetic energy is 78% Br and 22% Na. Adding (2.5 meV)² to the square of each vibration's energy changes the coupling by more than our limit of 8%.", "ε∞ is 2.99 and ε₀ is 6.70, and 1/ε∞ − 1/ε₀, as a mean over directions, is 0.173. The longitudinal polar modes that screen most lie between 4 and 37 meV. One mean stands for them only roughly. Of all this, only ε∞ counts as a value.", "Electrons, at Γ: the conductivity mass is 0.50, and α uses ⟨√m⟩² = 0.51. Summed over the polar modes, α is 4.25, and with a mean phonon of 13 meV the length √(ħ/2mω) is 23.7 Å. The polaron is bound by 60.5 meV, and its mass is 1.6. None of these numbers for the electrons counts as a value, since they rest on that soft vibration.", "Holes, at Γ: the conductivity mass is 1.6, and α uses ⟨√m⟩² = 2.6, over 3 bands. Summed over the polar modes, α is 8.66, and with a mean phonon of 14 meV the length √(ħ/2mω) is 10.2 Å. The polaron is bound by 156 meV, and its mass is 1100. With the band's anisotropy, the coupling is taken to add to the polaron's mass as α = 14.41 would in a round band. The bands' mixing, which is left out, would make the polaron heavier. By direction and band, the masses run from about 0.52 to 22 or more, so one mass stands for them only roughly. The polaron's binding and mass are unsure, since so strongly coupled a carrier may well trap itself and hop, which a large polaron's model doesn't describe. None of these numbers for the holes counts as a value, since they rest on that soft vibration.", "The lowest vibration at Γ, at 15 cm⁻¹, is too near zero to tell whether the crystal would distort."]}, "run_times": {"this_property": ["r²SCAN+rVV10 finite-difference Γ-point phonons with their ground state (24 atoms, 18 k-points): 2.1 min on 16 vCPUs (AMD EPYC).", "r²SCAN DFPT permittivity and Born charges with their ground state (24 atoms, 18 k-points, further k-points of its own for the field's response): 37 s on 16 vCPUs (AMD EPYC).", "r²SCAN+rVV10 single point with band energies (24 atoms, 18 k-points, bands at 56 k-points): 21 s on 16 vCPUs (AMD EPYC).", "Together these used 49 vCPU-minutes."]}}